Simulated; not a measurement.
{"series": "dissociative adsorption, as the reaction changes (crystal: Ge; face: (001)-2×1; cover of the other sites: none; strain: strained by −1.5% in its plane; at whichever two nearby dimer atoms give the lowest path (bare Ge and bare Ge))", "what_changes": "the reaction", "about": "These values are gathered from the members' own records, and the series may have further members that aren't given here. A pair of members is compared in the methods that have both. The methods disagree on it if two put it in opposite orders, each by more than any stated margin, and it's otherwise too close to tell if one is within that margin. Signs are counted likewise. A percentage is null where the mean size is within the margin. Agreement between methods doesn't show that they're right.", "quantities": [{"quantity": "the barrier from the lowest earlier minimum on the surface to the saddle, in eV", "methods_and_checks": ["Plane-wave PAW DFT on slabs in the DFT code, with no zero-point terms. A learned potential proposed the structures, r²SCAN+rVV10 converged them, and any other method is a single point on those. This sort of step missed our check against measurements. Against 3 measured activation energies of hydrides' and HCl's sticking on Si(001) and Ge(001), with zero-point terms added and the lowest of our mechanisms for each, r²SCAN+rVV10 was off by 0.33 eV on average (98% of their mean size), and too low in each. On the same structures the error was 0.26 eV (77%) in HSE06-D3(BJ), 0.21 eV (62%) in rev-vdW-DF2, 0.19 eV (57%) in RPBE. An apparent activation energy of sticking is only a rough measure of the saddle's energy from the gas. RPBE has no dispersion term, so can put a state that dispersion binds, as it does a large adsorbed molecule, far too high. The methods' agreement is therefore also counted without it."], "members": [{"member": "Ge₂H₆(g) → GeH₃* + GeH₃*", "note": "Its own record lists a doubt.", "r²SCAN+rVV10": 0.55, "HSE06-D3(BJ)": 0.53, "rev-vdW-DF2": 0.61, "RPBE": 0.86}, {"member": "SiHCl₃(g) → SiHCl₂* + Cl*", "r²SCAN+rVV10": 0.37, "HSE06-D3(BJ)": 0.38, "rev-vdW-DF2": 0.41, "RPBE": 0.55}, {"member": "SiH₂Cl₂(g) → SiH₂Cl* + Cl*", "note": "A path with no barrier was found."}, {"member": "Si₂H₆(g) → SiH₃* + SiH₃*", "r²SCAN+rVV10": 0.94, "HSE06-D3(BJ)": 1.08, "rev-vdW-DF2": 0.98, "RPBE": 0.74}], "agreement": {"margin": 0.03, "all methods but RPBE": {"on_each_member's_sign": {"agree": 3, "disagree": 0}, "on_each_pair's_order": {"agree": 3, "disagree": 0}}, "all methods": {"on_each_member's_sign": {"agree": 3, "disagree": 0}, "on_each_pair's_order": {"agree": 2, "disagree": 1}}, "HSE06-D3(BJ) against r²SCAN+rVV10": {"on_each_member's_sign": {"agree": 3, "disagree": 0}, "on_each_pair's_order": {"agree": 3, "disagree": 0}, "mean_difference": 0.0433, "mean_absolute_difference_as_percent_of_the_mean_size": 9.1, "mean_absolute_difference_in_changes_between_members_as_percent_of_their_mean_size": 28.1}, "rev-vdW-DF2 against r²SCAN+rVV10": {"on_each_member's_sign": {"agree": 3, "disagree": 0}, "on_each_pair's_order": {"agree": 3, "disagree": 0}, "mean_difference": 0.0467, "mean_absolute_difference_as_percent_of_the_mean_size": 7.5, "mean_absolute_difference_in_changes_between_members_as_percent_of_their_mean_size": 3.5}, "RPBE against r²SCAN+rVV10": {"on_each_member's_sign": {"agree": 3, "disagree": 0}, "on_each_pair's_order": {"agree": 2, "disagree": 1}, "mean_difference": 0.0967, "mean_absolute_difference_as_percent_of_the_mean_size": 37.1, "mean_absolute_difference_in_changes_between_members_as_percent_of_their_mean_size": 89.5}}}, {"quantity": "the largest rise on the whole way from the reactants to the products, any desorption included, in eV", "methods_and_checks": ["Plane-wave PAW DFT on slabs in the DFT code, with no zero-point terms. A learned potential proposed the structures, r²SCAN+rVV10 converged them, and any other method is a single point on those. This sort of step missed our check against measurements. Against 3 measured activation energies of hydrides' and HCl's sticking on Si(001) and Ge(001), with zero-point terms added and the lowest of our mechanisms for each, r²SCAN+rVV10 was off by 0.33 eV on average (98% of their mean size), and too low in each. On the same structures the error was 0.26 eV (77%) in HSE06-D3(BJ), 0.21 eV (62%) in rev-vdW-DF2, 0.19 eV (57%) in RPBE. An apparent activation energy of sticking is only a rough measure of the saddle's energy from the gas. RPBE has no dispersion term, so can put a state that dispersion binds, as it does a large adsorbed molecule, far too high. The methods' agreement is therefore also counted without it."], "members": [{"member": "Ge₂H₆(g) → GeH₃* + GeH₃*", "note": "Its own record lists a doubt.", "r²SCAN+rVV10": 0.55, "HSE06-D3(BJ)": 0.53, "rev-vdW-DF2": 0.61, "RPBE": 1.0}, {"member": "SiHCl₃(g) → SiHCl₂* + Cl*", "r²SCAN+rVV10": 0.37, "HSE06-D3(BJ)": 0.38, "rev-vdW-DF2": 0.41, "RPBE": 0.72}, {"member": "SiH₂Cl₂(g) → SiH₂Cl* + Cl*", "note": "A path with no barrier was found. The rise from the adsorbed complex is unknown."}, {"member": "Si₂H₆(g) → SiH₃* + SiH₃*", "r²SCAN+rVV10": 0.94, "HSE06-D3(BJ)": 1.08, "rev-vdW-DF2": 0.98, "RPBE": 1.17}], "agreement": {"margin": 0.03, "all methods but RPBE": {"on_each_member's_sign": {"agree": 3, "disagree": 0}, "on_each_pair's_order": {"agree": 3, "disagree": 0}}, "all methods": {"on_each_member's_sign": {"agree": 3, "disagree": 0}, "on_each_pair's_order": {"agree": 3, "disagree": 0}}, "HSE06-D3(BJ) against r²SCAN+rVV10": {"on_each_member's_sign": {"agree": 3, "disagree": 0}, "on_each_pair's_order": {"agree": 3, "disagree": 0}, "mean_difference": 0.0433, "mean_absolute_difference_as_percent_of_the_mean_size": 9.1, "mean_absolute_difference_in_changes_between_members_as_percent_of_their_mean_size": 28.1}, "rev-vdW-DF2 against r²SCAN+rVV10": {"on_each_member's_sign": {"agree": 3, "disagree": 0}, "on_each_pair's_order": {"agree": 3, "disagree": 0}, "mean_difference": 0.0467, "mean_absolute_difference_as_percent_of_the_mean_size": 7.5, "mean_absolute_difference_in_changes_between_members_as_percent_of_their_mean_size": 3.5}, "RPBE against r²SCAN+rVV10": {"on_each_member's_sign": {"agree": 3, "disagree": 0}, "on_each_pair's_order": {"agree": 3, "disagree": 0}, "mean_difference": 0.343, "mean_absolute_difference_as_percent_of_the_mean_size": 55.4, "mean_absolute_difference_in_changes_between_members_as_percent_of_their_mean_size": 38.6}}}, {"quantity": "the saddle's energy from the gas, in eV", "methods_and_checks": ["Plane-wave PAW DFT on slabs in the DFT code, with no zero-point terms. A learned potential proposed the structures, r²SCAN+rVV10 converged them, and any other method is a single point on those. This sort of step missed our check against measurements. Against 3 measured activation energies of hydrides' and HCl's sticking on Si(001) and Ge(001), with zero-point terms added and the lowest of our mechanisms for each, r²SCAN+rVV10 was off by 0.33 eV on average (98% of their mean size), and too low in each. On the same structures the error was 0.26 eV (77%) in HSE06-D3(BJ), 0.21 eV (62%) in rev-vdW-DF2, 0.19 eV (57%) in RPBE. An apparent activation energy of sticking is only a rough measure of the saddle's energy from the gas. RPBE has no dispersion term, so can put a state that dispersion binds, as it does a large adsorbed molecule, far too high. The methods' agreement is therefore also counted without it."], "members": [{"member": "Ge₂H₆(g) → GeH₃* + GeH₃*", "note": "Its own record lists a doubt.", "r²SCAN+rVV10": -0.02, "HSE06-D3(BJ)": -0.21, "rev-vdW-DF2": 0.13, "RPBE": 1.0}, {"member": "SiHCl₃(g) → SiHCl₂* + Cl*", "r²SCAN+rVV10": -0.03, "HSE06-D3(BJ)": -0.16, "rev-vdW-DF2": 0.07, "RPBE": 0.72}, {"member": "SiH₂Cl₂(g) → SiH₂Cl* + Cl*", "note": "A path with no barrier was found."}, {"member": "Si₂H₆(g) → SiH₃* + SiH₃*", "r²SCAN+rVV10": 0.41, "HSE06-D3(BJ)": 0.32, "rev-vdW-DF2": 0.57, "RPBE": 1.17}], "agreement": {"margin": 0.03, "all methods but RPBE": {"on_each_member's_sign": {"agree": 1, "disagree": 2}, "on_each_pair's_order": {"agree": 2, "disagree": 1}}, "all methods": {"on_each_member's_sign": {"agree": 1, "disagree": 2}, "on_each_pair's_order": {"agree": 2, "disagree": 1}}, "HSE06-D3(BJ) against r²SCAN+rVV10": {"on_each_member's_sign": {"agree": 1, "disagree": 0, "too_close_to_tell": 2}, "on_each_pair's_order": {"agree": 2, "disagree": 0, "too_close_to_tell": 1}, "mean_difference": -0.137, "mean_absolute_difference_as_percent_of_the_mean_size": 89.1, "mean_absolute_difference_in_changes_between_members_as_percent_of_their_mean_size": 22.7}, "rev-vdW-DF2 against r²SCAN+rVV10": {"on_each_member's_sign": {"agree": 1, "disagree": 0, "too_close_to_tell": 2}, "on_each_pair's_order": {"agree": 2, "disagree": 0, "too_close_to_tell": 1}, "mean_difference": 0.137, "mean_absolute_difference_as_percent_of_the_mean_size": 89.1, "mean_absolute_difference_in_changes_between_members_as_percent_of_their_mean_size": 13.6}, "RPBE against r²SCAN+rVV10": {"on_each_member's_sign": {"agree": 1, "disagree": 0, "too_close_to_tell": 2}, "on_each_pair's_order": {"agree": 2, "disagree": 0, "too_close_to_tell": 1}, "mean_difference": 0.843, "mean_absolute_difference_as_percent_of_the_mean_size": 550.0, "mean_absolute_difference_in_changes_between_members_as_percent_of_their_mean_size": 61.4}}}, {"quantity": "the adsorption energy, in eV", "methods_and_checks": ["Plane-wave PAW DFT on slabs in the DFT code, with no zero-point terms. A learned potential proposed the structures, r²SCAN+rVV10 converged them, and any other method is a single point on those. This sort of step missed our check against measurements. Against 3 measured activation energies of hydrides' and HCl's sticking on Si(001) and Ge(001), with zero-point terms added and the lowest of our mechanisms for each, r²SCAN+rVV10 was off by 0.33 eV on average (98% of their mean size), and too low in each. On the same structures the error was 0.26 eV (77%) in HSE06-D3(BJ), 0.21 eV (62%) in rev-vdW-DF2, 0.19 eV (57%) in RPBE. An apparent activation energy of sticking is only a rough measure of the saddle's energy from the gas. RPBE has no dispersion term, so can put a state that dispersion binds, as it does a large adsorbed molecule, far too high. The methods' agreement is therefore also counted without it."], "members": [{"member": "Ge₂H₆(g) → GeH₃* + GeH₃*", "note": "Its own record lists a doubt.", "r²SCAN+rVV10": -0.57, "HSE06-D3(BJ)": -0.74, "rev-vdW-DF2": -0.49, "RPBE": 0.14}, {"member": "SiHCl₃(g) → SiHCl₂* + Cl*", "r²SCAN+rVV10": -0.4, "HSE06-D3(BJ)": -0.54, "rev-vdW-DF2": -0.35, "RPBE": 0.17}, {"member": "SiH₂Cl₂(g) → SiH₂Cl* + Cl*", "r²SCAN+rVV10": -0.43, "HSE06-D3(BJ)": -0.59, "rev-vdW-DF2": -0.38, "RPBE": 0.24}, {"member": "Si₂H₆(g) → SiH₃* + SiH₃*", "r²SCAN+rVV10": -0.53, "HSE06-D3(BJ)": -0.76, "rev-vdW-DF2": -0.41, "RPBE": 0.44}], "agreement": {"margin": 0.03, "all methods but RPBE": {"on_each_member's_sign": {"agree": 4, "disagree": 0}, "on_each_pair's_order": {"agree": 3, "disagree": 0, "too_close_to_tell": 3}}, "all methods": {"on_each_member's_sign": {"agree": 0, "disagree": 4}, "on_each_pair's_order": {"agree": 1, "disagree": 3, "too_close_to_tell": 2}}, "HSE06-D3(BJ) against r²SCAN+rVV10": {"on_each_member's_sign": {"agree": 4, "disagree": 0}, "on_each_pair's_order": {"agree": 4, "disagree": 0, "too_close_to_tell": 2}, "mean_difference": -0.175, "mean_absolute_difference_as_percent_of_the_mean_size": 36.3, "mean_absolute_difference_in_changes_between_members_as_percent_of_their_mean_size": 45.9}, "rev-vdW-DF2 against r²SCAN+rVV10": {"on_each_member's_sign": {"agree": 4, "disagree": 0}, "on_each_pair's_order": {"agree": 4, "disagree": 0, "too_close_to_tell": 2}, "mean_difference": 0.075, "mean_absolute_difference_as_percent_of_the_mean_size": 15.5, "mean_absolute_difference_in_changes_between_members_as_percent_of_their_mean_size": 39.3}, "RPBE against r²SCAN+rVV10": {"on_each_member's_sign": {"agree": 0, "disagree": 4}, "on_each_pair's_order": {"agree": 2, "disagree": 2, "too_close_to_tell": 2}, "mean_difference": 0.73, "mean_absolute_difference_as_percent_of_the_mean_size": 151.3, "mean_absolute_difference_in_changes_between_members_as_percent_of_their_mean_size": 203.3}}}, {"quantity": "the reaction energy, in eV", "methods_and_checks": ["Plane-wave PAW DFT on slabs in the DFT code, with no zero-point terms. A learned potential proposed the structures, r²SCAN+rVV10 converged them, and any other method is a single point on those. This sort of step missed our check against measurements. Against 3 measured activation energies of hydrides' and HCl's sticking on Si(001) and Ge(001), with zero-point terms added and the lowest of our mechanisms for each, r²SCAN+rVV10 was off by 0.33 eV on average (98% of their mean size), and too low in each. On the same structures the error was 0.26 eV (77%) in HSE06-D3(BJ), 0.21 eV (62%) in rev-vdW-DF2, 0.19 eV (57%) in RPBE. An apparent activation energy of sticking is only a rough measure of the saddle's energy from the gas. RPBE has no dispersion term, so can put a state that dispersion binds, as it does a large adsorbed molecule, far too high. The methods' agreement is therefore also counted without it."], "members": [{"member": "Ge₂H₆(g) → GeH₃* + GeH₃*", "note": "Its own record lists a doubt.", "r²SCAN+rVV10": -1.96, "HSE06-D3(BJ)": -2.15, "rev-vdW-DF2": -1.6, "RPBE": -1.01}, {"member": "SiHCl₃(g) → SiHCl₂* + Cl*", "r²SCAN+rVV10": -1.61, "HSE06-D3(BJ)": -1.84, "rev-vdW-DF2": -1.34, "RPBE": -0.62}, {"member": "SiH₂Cl₂(g) → SiH₂Cl* + Cl*", "r²SCAN+rVV10": -1.21, "HSE06-D3(BJ)": -1.35, "rev-vdW-DF2": -0.98, "RPBE": -0.26}, {"member": "Si₂H₆(g) → SiH₃* + SiH₃*", "r²SCAN+rVV10": -1.96, "HSE06-D3(BJ)": -2.12, "rev-vdW-DF2": -1.59, "RPBE": -1.01}], "agreement": {"margin": 0.03, "all methods but RPBE": {"on_each_member's_sign": {"agree": 4, "disagree": 0}, "on_each_pair's_order": {"agree": 5, "disagree": 0, "too_close_to_tell": 1}}, "all methods": {"on_each_member's_sign": {"agree": 4, "disagree": 0}, "on_each_pair's_order": {"agree": 5, "disagree": 0, "too_close_to_tell": 1}}, "HSE06-D3(BJ) against r²SCAN+rVV10": {"on_each_member's_sign": {"agree": 4, "disagree": 0}, "on_each_pair's_order": {"agree": 5, "disagree": 0, "too_close_to_tell": 1}, "mean_difference": -0.18, "mean_absolute_difference_as_percent_of_the_mean_size": 10.7, "mean_absolute_difference_in_changes_between_members_as_percent_of_their_mean_size": 11.5}, "rev-vdW-DF2 against r²SCAN+rVV10": {"on_each_member's_sign": {"agree": 4, "disagree": 0}, "on_each_pair's_order": {"agree": 5, "disagree": 0, "too_close_to_tell": 1}, "mean_difference": 0.307, "mean_absolute_difference_as_percent_of_the_mean_size": 18.2, "mean_absolute_difference_in_changes_between_members_as_percent_of_their_mean_size": 19.6}, "RPBE against r²SCAN+rVV10": {"on_each_member's_sign": {"agree": 4, "disagree": 0}, "on_each_pair's_order": {"agree": 5, "disagree": 0, "too_close_to_tell": 1}, "mean_difference": 0.96, "mean_absolute_difference_as_percent_of_the_mean_size": 57.0, "mean_absolute_difference_in_changes_between_members_as_percent_of_their_mean_size": 4.6}}}]}